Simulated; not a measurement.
{"formula": "AgAuO2", "space_group": "P2_1/c", "property": "point defect", "of": {"defect": "Cd on Ag's site"}, "method": {"name": "HSE06 supercell at one k-point, with the atoms held where r²SCAN left them after a search in PBEsol, and corrected for its size", "program": "VASP 6.6.1, with our DFT code for the band gap and the permittivities, and pydefect 0.10.1 for the correction"}, "notes": ["Charges from +1 to −1 were calculated, in a supercell of 64 atoms whose images lie 10.3 Å apart. There, at one mean-value k-point, away from Γ, VASP relaxed nine defect structures with PBEsol, and then, with r²SCAN, the best at each charge that the defect held. A relaxation stops, often at its first step in the second functional, once it is predicted to gain under 4 meV more in the first or 8 meV in the second, and that gain is counted. One that runs out of steps may have up to 50 meV left. The size correction (after Kumagai and Oba) uses a static permittivity of 8.6 to 17.8 by axis.", "Only the nearest neighbours are listed, so longer bonds may be left out.", "A shallow level's depth isn't the hybrid's own, since the model takes its mass and permittivity from the study in r²SCAN.", "The remaining notes are on the crystal's structure and ground state.", "r²SCAN puts Cu's and Ag's filled d levels too high, so such a compound's gap is typically 0.8 to 1.5 eV too narrow, and can close."], "caution": "Some of these results are doubtful; see the notes after them.", "values": {"host_band_gap_eV": 1.81, "stable_charges": [1, 0], "transition_levels": [{"charges": "+1/0", "above_valence_band_eV": 1.73, "below_conduction_band_eV": 0.08, "kind": "shallow donor"}]}, "structure": {"cell": {"a": 5.663, "b": 3.852, "c": 5.478, "beta": 104.6}, "sites": [["Ag", "2a", 0, 0, 0], ["Au", "2d", 0.5, 0, 0.5], ["O", "4e", 0.3021, 0.2062, 0.7202]], "relaxed_in": "r²SCAN", "starting_structure": "a calculated one from the Materials Project"}, "ground_state": {"method": "r²SCAN", "program": "our DFT code", "energy_above_hull_meV_per_atom": 0, "magnetic_order": "none"}, "notes_on_the_results": {"notes": ["VASP then ran HSE06 on two of the defect's structures and on the perfect cell, with the atoms held. Those are the states that were stable in r²SCAN or might become so, and the hybrid hasn't tested any other charge. The valence-band top is the perfect cell's highest level, moved by r²SCAN's step from its k-point to the true top, and the gap of 1.8 eV is HSE06's by our DFT code. These values leave out spin–orbit coupling, which widens the ground state's gap by 0.03 eV.", "As the Fermi level rises through the gap, the defect's charge goes from +1 to 0. (+1/0) is shallow: no deeper state of its electron was found, and a hydrogen-like model with a calculated band mass of 0.73 free-electron masses binds it by roughly 0.082 eV. No negative state was found to be stable in the gap.", "Counting from the valence-band top, the study from r²SCAN's energies, in the same gap, has (+1/0) shallow, about 0.082 eV from the conduction-band bottom by a hydrogen-like model.", "At a charge of +1, it has 4 O at 2.12 to 2.58 Å, where Ag had 4 O at 2.15 to 2.69 Å.", "In HSE06 some of the charge is in a band at a charge of 0, so that state is left out.", "At a charge of −1 the extra electrons spread widely from each of the search's usual starting structures that settled in PBEsol, whose conduction band lies too low. So three distorted starting structures were relaxed again at a k-point where that band lies 0.35 eV higher. None gave a settled structure with those electrons localised in the gap. A DX centre isn't ruled out.", "These further numbers aren't settled. A state at a charge of 0 isn't counted, since some of the charge is in a band. If it is counted, then by HSE06's own states, at +1 and 0, (+1/0) lies 0.25 eV below the conduction-band bottom. The energy of so spread an electron depends on the cell. At its one k-point, the perfect crystal's lowest empty level lies 0.04 eV above the conduction-band bottom, and the electron gains up to 0.14 eV by exchange with itself.", "The remaining notes are on the crystal's structure and ground state.", "Only estimates put some other structures of this formula higher, so one may still be lower. They rest partly on a stored DFT result in VASP's r²SCAN, shifted by a fit to the scale of our DFT code's r²SCAN, and partly on a structure that a learned potential relaxed, and DFT didn't."], "on_the_method": {"known_error": "Twenty donors' levels were 0.13 eV from measured ones on average, but the eight deeper than 0.1 eV were 0.3 off and the worst 1.2."}}, "run_times": {"this_property": ["Our DFT code, r²SCAN single point (8 atoms, 90 k-points): 6 s on 4 vCPUs (AMD EPYC).", "Our DFT code, HSE06 single point with band energies (8 atoms, 147 k-points, bands at 3 k-points): 68 s on 16 vCPUs (AMD EPYC).", "Our DFT code, r²SCAN single point with band energies (8 atoms, 160 k-points, bands at 4 k-points): 8 s on 4 vCPUs (AMD EPYC).", "Our DFT code, r²SCAN DFPT Γ-point phonons, permittivity and Born charges with their ground state (8 atoms, 210 k-points, further k-points of its own for the field's response): 49 s on 16 vCPUs (AMD EPYC).", "pydefect, finite-size charge corrections, 9 runs: 2 to 3 s each on 4 vCPUs (AMD EPYC), summing to 20 s.", "Its runs, timed or not, include those on the perfect crystal, and the semilocal search for the defect's structures."]}}